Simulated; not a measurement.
{"formula": "SrGeWO6", "space_group": "P312", "property": "elastic stiffness", "method": {"name": "r²SCAN, from the stresses under strains of about 1% with the atoms relaxed, at 0 K", "program": "dft", "known_error": "In our tests of r²SCAN on semiconductors and insulators without moments, the bulk modulus was typically 6% from the measured one (167 crystals), and the shear modulus 4%, mostly too high (57)."}, "notes": ["The constants are the independent ones, in Voigt's notation, with x along a and y in the plane of a and b.", "The first three moduli are a polycrystal's, as Hill's means of Reuss's and Voigt's bounds, and they give the sound speeds and the Debye temperature. The hydrostatic bulk modulus is a single crystal's, in the limit of zero pressure. The minimum conductivity is Cahill's estimate of what vibrations alone would carry in the same solid fully disordered, at high temperature, and isn't the crystal's.", "An elastically stable crystal can still have unstable vibrations.", "The values leave out spin–orbit coupling.", "The remaining notes are on the crystal's structure and ground state.", "In a wide-gap oxide of Ti, V, Nb, Ta, Mo or W, the gap in r²SCAN is typically 0 to 15% below the measured edge of absorption, by our tests."], "values": {"bulk_modulus_GPa": 110, "shear_modulus_GPa": 48.2, "young_modulus_GPa": 126, "poisson_ratio": 0.31, "elastically_stable": true, "elastic_constants_GPa": {"C11": 250, "C12": 124, "C13": 57.8, "C33": 117, "C44": 40.7, "C15": -21.3}, "density_g_per_cm3": 6.05, "hydrostatic_bulk_modulus_GPa": 98.5, "bulk_modulus_bounds_GPa": [98.5, 122], "shear_modulus_bounds_GPa": [42.4, 54.1], "universal_anisotropy_index": 1.6, "bulk_over_shear_modulus": 2.29, "young_moduli_along_x_y_z_GPa": [156, 156, 99.5], "linear_compressibilities_along_x_y_z_per_TPa": [1.6, 1.6, 6.95], "longitudinal_sound_speed_km_per_s": 5.37, "transverse_sound_speed_km_per_s": 2.82, "mean_sound_speed_km_per_s": 3.16, "debye_temperature_K": 396, "minimum_lattice_thermal_conductivity_W_per_m_K": 1.1}, "structure": {"cell": {"a": 5.102, "c": 5.355}, "sites": [["Sr", "1a", 0, 0, 0], ["Ge", "1d", "1/3", "2/3", 0.5], ["W", "1f", "2/3", "1/3", 0.5], ["O", "6l", 0.0035, 0.3885, 0.6994]], "relaxed_in": "r²SCAN", "starting_structure": "a calculated one from the Open Quantum Materials Database"}, "ground_state": {"method": "r²SCAN", "program": "dft", "energy_above_hull_meV_per_atom": 90, "magnetic_order": "none"}, "run_times": {"this_property": ["r²SCAN relaxation in a fixed cell for the elastic constants, 4 runs (9 atoms, 6×6×6 k-mesh, 6 steps): 10 to 13 s each on 16 vCPUs, summing to 47 s.", "r²SCAN relaxation in a fixed cell for the elastic constants (9 atoms, 6×6×6 k-mesh, 2 steps): 14 s on 4 vCPUs (Intel Xeon).", "Together these used 13 vCPU-minutes."]}}